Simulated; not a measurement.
{"material": "amorphous Hf₀.₆Si₀.₄O₂ on 4H-SiC", "family": "amorphous insulators on GaN and silicon carbide", "design": {"channel": "4H-SiC", "host": "Hf", "guest": "Si", "share": 0.4, "nitrogen": 0}, "what": "one cell of amorphous Hf₀.₆Si₀.₄O₂", "formula": "Hf21O70Si14", "method": "Quenched from the melt with the learned potential PET-MAD, which also gave the vibrations, and relaxed with its cell in r²SCAN (our DFT code). The gap with vibrations is from one snapshot, so its difference from the gap at rest is noisy. A gap is at Γ. It passes over one filled level for every 20 anions, and up to as many empty ones that are spread over fewer than ten atoms. The optical permittivity is from r²SCAN in VASP.", "check_against_measurements": {"summary": "Barriers for holes were compared with 18 photoemission values from three groups, mostly of simple oxides on GaN. A change of insulator within one group's values was 0.63 eV off, against 1.03 eV for predicting no change, but among the metal oxides alone it was hardly better than predicting no change. Barriers for electrons failed the same check (1.6 eV off, no better than no change), and oxynitrides, the interface's own dipole and the other properties are unchecked.", "properties": {"barrier for holes": {"bar": "missed, with an error in a change of 0.63 eV, where 0.5 was allowed and predicting no change gives 1.03", "least_change_taken_as_resolved": "0.65 eV"}}, "failed": {"barrier for electrons": "an error in a change of 1.63 eV, against a bar of 0.50 and 1.60 for predicting no change"}}, "caveats": ["The hybrid's gaps of these glasses can miss those of real films by about 2 eV either way. Silica's is 9.9 eV against a measured 8.9 (Afanas'ev and Stesmans, 2000), and MgO's barriers on GaN are 2.3 eV for holes and 0.1 for electrons, against a measured 1.2 and 2.8 (Supardan and colleagues, 2019)."], "caution": "Some of these results are doubtful; see the notes after them.", "quench_ps": 13.8, "partly_crystallised": false, "density_g_cm3": 5.526, "optical_permittivity_zz": 2.969, "gap_ev": {"r2scan": 4.824, "hse06": 5.925, "dielectric_dependent_pbe0": 7.53, "dielectric_dependent_pbe0_with_vibrations": 7.202}, "cations": {"Hf": {"anions_around": 5.762, "median_bond_angstrom": 2.086}, "Si": {"anions_around": 4.071, "median_bond_angstrom": 1.627}}, "largest_force_left_ev_angstrom": 0.03, "structure_from_learned_potential": {"lattice_angstrom": [[11.737, 0.0, 0.0], [0.0, 11.737, 0.0], [0.0, 0.0, 11.737]], "sites_fractional": [["O", 0.2634, 0.6489, 0.0311], ["O", 0.363, 0.6073, 0.8339], ["O", 0.967, 0.249, 0.6863], ["O", 0.509, 0.1981, 0.2211], ["O", 0.6439, 0.7806, 0.0771], ["O", 0.5043, 0.9974, 0.1265], ["O", 0.4447, 0.0373, 0.6506], ["Si", 0.179, 0.6189, 0.132], ["Si", 0.3082, 0.6899, 0.5824], ["O", 0.3285, 0.2226, 0.6955], ["Hf", 0.5074, 0.5598, 0.7386], ["O", 0.0895, 0.2763, 0.1381], ["O", 0.2626, 0.1671, 0.0523], ["Si", 0.1789, 0.699, 0.3708], ["Si", 0.4742, 0.0646, 0.2412], ["O", 0.4242, 0.3342, 0.0664], ["Hf", 0.1803, 0.0718, 0.925], ["O", 0.9566, 0.8478, 0.0123], ["O", 0.8938, 0.0169, 0.8981], ["O", 0.6229, 0.0175, 0.8619], ["Hf", 0.228, 0.5086, 0.7975], ["Hf", 0.5817, 0.9204, 0.0078], ["Hf", 0.7429, 0.1236, 0.9412], ["O", 0.6919, 0.5837, 0.1578], ["O", 0.5638, 0.6001, 0.3729], ["O", 0.3796, 0.3099, 0.496], ["Hf", 0.9431, 0.6314, 0.7994], ["O", 0.9152, 0.0481, 0.2585], ["O", 0.853, 0.7422, 0.1643], ["O", 0.0976, 0.6021, 0.8411], ["Hf", 0.8134, 0.5182, 0.5769], ["O", 0.2485, 0.2731, 0.2835], ["O", 0.5428, 0.27, 0.6634], ["O", 0.1807, 0.4806, 0.1641], ["Si", 0.0539, 0.3012, 0.7798], ["O", 0.2123, 0.0491, 0.6224], ["Hf", 0.7064, 0.3757, 0.762], ["O", 0.9144, 0.0944, 0.4852], ["O", 0.2345, 0.3978, 0.9225], ["Hf", 0.0659, 0.3797, 0.2721], ["O", 0.3916, 0.4349, 0.3123], ["O", 0.316, 0.0467, 0.8314], ["O", 0.2504, 0.8097, 0.6147], ["Si", 0.6486, 0.7007, 0.4167], ["Hf", 0.1934, 0.1179, 0.2089], ["Hf", 0.4192, 0.681, 0.9746], ["Hf", 0.2138, 0.9305, 0.5009], ["O", 0.9875, 0.2462, 0.36], ["O", 0.9939, 0.3644, 0.8883], ["O", 0.8296, 0.5006, 0.755], ["Si", 0.9812, 0.1025, 0.366], ["O", 0.2947, 0.6714, 0.4449], ["Hf", 0.5948, 0.1082, 0.7115], ["Si", 0.3195, 0.084, 0.6993], ["O", 0.7276, 0.205, 0.7877], ["O", 0.9473, 0.4228, 0.4936], ["O", 0.6128, 0.3856, 0.1488], ["O", 0.8771, 0.6356, 0.9625], ["O", 0.7708, 0.4006, 0.9602], ["O", 0.755, 0.638, 0.4785], ["O", 0.9357, 0.431, 0.1828], ["O", 0.0986, 0.9369, 0.862], ["Si", 0.7172, 0.7194, 0.1754], ["Hf", 0.9149, 0.0144, 0.0959], ["O", 0.445, 0.8407, 0.9524], ["O", 0.0906, 0.0344, 0.0887], ["O", 0.875, 0.1835, 0.0483], ["O", 0.1221, 0.3982, 0.7017], ["O", 0.687, 0.7656, 0.3002], ["O", 0.1144, 0.0603, 0.3608], ["Hf", 0.0912, 0.5121, 0.5424], ["Si", 0.3071, 0.3541, 0.3854], ["O", 0.4355, 0.6665, 0.6266], ["O", 0.4837, 0.5701, 0.0924], ["O", 0.0843, 0.6002, 0.3979], ["O", 0.964, 0.6026, 0.6226], ["O", 0.2208, 0.5884, 0.6317], ["O", 0.3896, 0.4349, 0.6929], ["Si", 0.9354, 0.7141, 0.0588], ["O", 0.0506, 0.6573, 0.103], ["O", 0.5911, 0.7981, 0.4937], ["Hf", 0.9161, 0.3485, 0.0362], ["O", 0.7447, 0.9951, 0.0606], ["Si", 0.5393, 0.2716, 0.1089], ["O", 0.6552, 0.0363, 0.5828], ["O", 0.5755, 0.4237, 0.8564], ["O", 0.9265, 0.801, 0.7936], ["O", 0.5491, 0.0225, 0.3475], ["O", 0.1844, 0.4056, 0.4297], ["Hf", 0.525, 0.5067, 0.2429], ["Hf", 0.9036, 0.2581, 0.5363], ["Si", 0.9685, 0.9014, 0.8761], ["Hf", 0.5285, 0.952, 0.4958], ["O", 0.3367, 0.0518, 0.2538], ["Hf", 0.258, 0.3397, 0.0713], ["O", 0.1282, 0.8215, 0.4006], ["O", 0.222, 0.6894, 0.2411], ["O", 0.1209, 0.1958, 0.8365], ["O", 0.5766, 0.6314, 0.8923], ["O", 0.6144, 0.2043, 0.0164], ["Hf", 0.6406, 0.5095, 0.0011], ["O", 0.3667, 0.9336, 0.4539], ["Si", 0.412, 0.3116, 0.6334], ["O", 0.6442, 0.5084, 0.6524], ["O", 0.7664, 0.3418, 0.5875]]}, "structure_after_r2scan": {"lattice_angstrom": [[12.003, 0.44, -0.043], [0.44, 11.755, 0.016], [-0.043, 0.016, 11.221]], "sites_fractional": [["O", 0.2558, 0.604, 0.9825], ["O", 0.3615, 0.6395, 0.7998], ["O", 0.0416, 0.2529, 0.6946], ["O", 0.463, 0.2058, 0.2386], ["O", 0.6845, 0.7941, 0.0442], ["O", 0.503, 0.995, 0.1595], ["O", 0.4676, 0.0213, 0.6676], ["Si", 0.1838, 0.587, 0.1006], ["Si", 0.3241, 0.6788, 0.5537], ["O", 0.3409, 0.2048, 0.7265], ["Hf", 0.505, 0.5437, 0.7311], ["O", 0.0821, 0.2602, 0.1361], ["O", 0.2657, 0.1322, 0.0615], ["Si", 0.2101, 0.6958, 0.3338], ["Si", 0.4623, 0.07, 0.272], ["O", 0.3804, 0.3305, 0.0567], ["Hf", 0.1705, 0.0533, 0.9275], ["O", 0.95, 0.8547, 0.0189], ["O", 0.869, 0.0308, 0.9138], ["O", 0.6102, 0.0448, 0.891], ["Hf", 0.2259, 0.547, 0.792], ["Hf", 0.584, 0.9315, 0.0249], ["Hf", 0.7204, 0.1525, 0.9752], ["O", 0.7108, 0.5814, 0.112], ["O", 0.5482, 0.6079, 0.367], ["O", 0.3416, 0.2929, 0.5156], ["Hf", 0.9328, 0.6571, 0.7859], ["O", 0.9123, 0.0358, 0.2845], ["O", 0.8651, 0.7249, 0.1734], ["O", 0.0931, 0.6498, 0.8042], ["Hf", 0.8174, 0.5139, 0.5715], ["O", 0.2262, 0.2592, 0.2982], ["O", 0.5322, 0.2575, 0.6441], ["O", 0.1619, 0.455, 0.1306], ["Si", 0.0917, 0.3349, 0.7998], ["O", 0.2588, 0.0473, 0.5841], ["Hf", 0.7285, 0.3879, 0.7826], ["O", 0.9382, 0.0957, 0.5192], ["O", 0.2013, 0.397, 0.8793], ["Hf", 0.0597, 0.3652, 0.2823], ["O", 0.3681, 0.4184, 0.3271], ["O", 0.2943, 0.0126, 0.82], ["O", 0.2527, 0.7991, 0.5649], ["Si", 0.6506, 0.6865, 0.3978], ["Hf", 0.1855, 0.1075, 0.2154], ["Hf", 0.4128, 0.6957, 0.9578], ["Hf", 0.2628, 0.932, 0.4525], ["O", 0.9938, 0.2315, 0.3671], ["O", 0.9889, 0.3752, 0.8923], ["O", 0.8306, 0.5247, 0.759], ["Si", 0.9861, 0.0889, 0.3866], ["O", 0.326, 0.6489, 0.4074], ["Hf", 0.6048, 0.1154, 0.7202], ["Si", 0.3362, 0.0671, 0.6976], ["O", 0.7216, 0.2143, 0.8043], ["O", 0.9598, 0.427, 0.4857], ["O", 0.5398, 0.4149, 0.1744], ["O", 0.9117, 0.6379, 0.9614], ["O", 0.7609, 0.3916, 0.9713], ["O", 0.753, 0.5971, 0.4366], ["O", 0.9324, 0.4317, 0.1922], ["O", 0.0678, 0.9501, 0.8517], ["Si", 0.732, 0.7105, 0.1495], ["Hf", 0.9042, 0.0193, 0.1107], ["O", 0.4517, 0.8502, 0.9692], ["O", 0.0811, 0.0298, 0.0956], ["O", 0.8658, 0.1912, 0.0707], ["O", 0.1116, 0.4419, 0.6964], ["O", 0.6728, 0.7501, 0.2721], ["O", 0.1159, 0.0411, 0.3695], ["Hf", 0.0852, 0.539, 0.5362], ["Si", 0.2851, 0.3423, 0.395], ["O", 0.4494, 0.6478, 0.5967], ["O", 0.4695, 0.6069, 0.101], ["O", 0.1058, 0.638, 0.3907], ["O", 0.9447, 0.6219, 0.6008], ["O", 0.235, 0.5884, 0.6062], ["O", 0.385, 0.4266, 0.7054], ["Si", 0.9511, 0.7186, 0.0645], ["O", 0.0751, 0.6752, 0.1103], ["O", 0.6345, 0.7856, 0.4955], ["Hf", 0.9124, 0.3495, 0.0434], ["O", 0.7341, 0.0179, 0.0918], ["Si", 0.4923, 0.2918, 0.1335], ["O", 0.678, 0.021, 0.6078], ["O", 0.5778, 0.4184, 0.8557], ["O", 0.8942, 0.8241, 0.7908], ["O", 0.546, 0.0488, 0.3831], ["O", 0.1661, 0.4163, 0.423], ["Hf", 0.4357, 0.5525, 0.2679], ["Hf", 0.9463, 0.2614, 0.5579], ["Si", 0.9431, 0.9166, 0.8772], ["Hf", 0.5589, 0.9391, 0.5149], ["O", 0.3299, 0.0428, 0.2979], ["Hf", 0.2227, 0.3062, 0.0312], ["O", 0.2028, 0.8293, 0.3174], ["O", 0.2622, 0.6294, 0.2109], ["O", 0.1391, 0.2143, 0.8871], ["O", 0.5556, 0.6227, 0.8934], ["O", 0.5931, 0.2393, 0.0508], ["Hf", 0.6069, 0.4958, 0.0229], ["O", 0.4183, 0.8858, 0.4561], ["Si", 0.4012, 0.299, 0.6472], ["O", 0.6516, 0.4991, 0.6519], ["O", 0.8077, 0.3381, 0.6181]]}, "notes_on_the_results": {"known_limit": "Against 12 measured cases on GaN and SiC, ten of this method's conduction edges were within about 0.8 eV, as often high as low. MgO's was about 3 eV too low, and that of an oxide of Al and Ti 1.5 eV too high. So a change in the barrier for electrons between insulators was no better than predicting none. "}, "run_times": ["r²SCAN and HSE06 on the channel's crystal in our DFT code (8 atoms): 8 s on 16 vCPUs (Intel Xeon).", "melt, quench and vibrations of the glass with PET-MAD, 6 runs (105 atoms): 1,187 to 1,259 s each on 4 vCPUs (Intel Xeon).", "r²SCAN relaxation of the glass in our DFT code, 6 runs (105 atoms): 178 to 429 s each on 16 vCPUs (AMD EPYC, Intel Xeon).", "levels of the glass in our DFT code, once with HSE06 and twice with dielectric-dependent PBE0, 6 runs (105 atoms): 356 to 573 s each on 16 vCPUs (AMD EPYC, Intel Xeon).", "melt and quench of the insulator on the channel with PET-MAD, 10 runs (279 atoms): 762 to 1,718 s each on 16 vCPUs (AMD EPYC, Intel Xeon).", "r²SCAN relaxation of the stack in our DFT code, 10 runs (375 atoms): 194 to 425 s each on 16 vCPUs (AMD EPYC, Intel Xeon)."]}